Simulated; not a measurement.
{"formula": "MgZrCu2", "space_group": "Fm-3m", "property": "Bader charges", "method": {"name": "r²SCAN, with Bader's analysis of the density", "program": "our DFT code", "known_error": "In our tests on over 100 crystals, our DFT code's and VASP's mean charges of an element differed by 0.01 e in the median, and by about 0.3 e at most, in perchlorates, where our DFT code's match a calculation with all the electrons."}, "notes": ["A Bader charge is not an oxidation state: in a salt it's usually smaller, and in an alloy it also counts how the atoms share the space.", "Our own script averages the atoms' charges, and gives any maximum of the density on a bond between two like atoms of a non-metal or metalloid to those atoms.", "Electrons between the atoms, as in an electride, count as an atom's unless the density has a maximum there."], "structure": {"cell": {"a": 6.347}, "sites": [["Mg", "4a", 0, 0, 0], ["Zr", "4b", 0.5, 0.5, 0.5], ["Cu", "8c", 0.25, 0.25, 0.25]], "relaxed_in": "r²SCAN", "starting_structure": "a calculated one from the Open Quantum Materials Database"}, "values": {"mean_charges_e": {"Mg": 1.55, "Zr": 1.35, "Cu": -1.45}, "mean_basin_volumes_Å3": {"Mg": 5.7, "Zr": 15.5, "Cu": 21.4}}, "ground_state": {"method": "r²SCAN", "program": "our DFT code", "energy_above_hull_meV_per_atom": 0, "magnetic_order": "none"}, "run_times": {"this_property": ["Our DFT code, r²SCAN single point with Bader charges (4 atoms, 15×15×15 k-mesh): 9 s on 4 vCPUs (AMD EPYC)."]}}